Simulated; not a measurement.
{"formula": "Zr5Co2Cu", "space_group": "I4/mcm", "property": "magnetic ground state among collinear orders", "method": {"name": "r²SCAN", "program": "dft", "known_error": "On metals of V to Ni other than oxides and halides in our tests, it told rightly whether a magnet has a net moment or is an antiferromagnet in 82 of 96, made strong magnets' net moments 14% too large on average, and gave moments to 13 of 22 that have no magnetic order. Its competing phases and elements may have used any of our builds. Put on one zero, their energies agreed within 0.13 meV per atom in nine of ten, but about one magnetic run in fifty ended in another state."}, "notes": ["The moments are spins alone, and a site's is that within a sphere whose radius is about 0.4 of its atom's shortest bond.", "r²SCAN puts the magnetic metals Cr, Fe and Co too low in energy beside many of their compounds, so one that has been made can seem unstable, most of all where that element is among its competing phases.", "Plain r²SCAN's moments in the antiferromagnetic metals that we tested were about right where the measured ones are large, but 1 to 2 μB too high where those are about 2 μB or less. Plain r²SCAN also gives moments, small or large, to many metals that have no magnetic order."], "caution": "Some of these results are doubtful; see the notes after them.", "structure": {"cell": {"a": 7.287, "c": 11.03}, "sites": [["Zr", "4c", 0, 0, 0], ["Zr", "16l", 0.1564, 0.6564, 0.1433], ["Co", "8h", 0.3693, 0.8693, 0], ["Cu", "4a", 0, 0, 0.25]], "relaxed_in": "r²SCAN", "starting_structure": "a calculated one from the Alexandria database"}, "values": {"magnetic_order": "antiferromagnetic", "kind_of_order_is_decided_in_this_method": true, "net_moment_μB_per_formula_unit": 0.0, "site_moments_μB": {"Co": [0.76, -0.76]}, "list_of_orders": [{"order": "the ground state's order (spins opposed in none of the Co–Co pairs at 2.64 Å, all at 4.03 Å, none at 5.69 Å and none at 5.86 Å)", "energy_meV_per_magnetic_atom": -3.7}, {"order": "spins opposed in all of the Co–Co pairs at 2.64 Å, half at 4.03 Å, all at 5.69 Å and half at 5.86 Å (0.5 μB on Co)", "energy_meV_per_magnetic_atom": -2.1}, {"order": "spins opposed in all of the Co–Co pairs at 2.64 Å, half at 4.03 Å, none at 5.69 Å and half at 5.86 Å (0.3 μB on Co)", "energy_meV_per_magnetic_atom": -0.1}, {"order": "no moments", "energy_meV_per_magnetic_atom": 0}]}, "ground_state": {"method": "r²SCAN", "program": "dft", "energy_above_hull_meV_per_atom": 81}, "notes_on_the_results": {"notes": ["By their coarse meshes of k-points, the list's energies can be several meV off.", "Spins are parallel out to 2.69 Å, and opposed in all of the Co–Co pairs at 4.04 Å and in none at 5.71 Å. The spins form (100) layers 1.7 to 1.9 Å apart, two up and two down. DFT often gives a metal weak moments that the real one lacks, so this one's may not be real.", "This is the lowest state found from ten collinear starts. The list's distances and energies, per Co, are from rougher runs with fewer k-points, on the structure relaxed from parallel spins. With the two compared states relaxed and with the full k-points, this state lies 4.6 meV per Co below the state without moments. The list leaves out further states, from +0.1 up."]}}